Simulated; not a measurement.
{"material": "amorphous SiO₂/largely crystalline HfO₂ with an oxide layer of Pm", "family": "dipole layers between amorphous silica and largely crystalline hafnia", "design": {"dopant": "Pm", "codopant": null, "share": 50}, "added_cations_1e14_per_cm2": {"Pm": 7.26}, "method": "Learned potentials made this structure. NEP89 quenched the two films, and PET-MAD relaxed them, and then, with every mass set to 25 u, melted the middle of the stack at 5000 K, held it at 3200 K for 4.5 ps, cooled it to 1400 K in 9 ps and then to 100 K, and relaxed it. r²SCAN in our DFT code at 500 eV (PAW, Γ point, dipole correction) then relaxed it for up to 12 steps, towards 0.12 eV/Å. Atoms tagged 0 stayed where the potentials put them, and those tagged 2 moved as one body. The undoped stacks' and crystalline oxides' values were calculated beforehand in our DFT code, with the same PAW files. A threshold shift is the vacuum step of a blank, which is the same stack with a layer of HfO₂, less this stack's. The learned potential is poor for open 4f shells, so it melted La in place of Pm, and only the DFT relaxation tells the two apart. There Pm is trivalent, with its 4f electrons held in the core, so their levels are left out of the gap.", "check_against_measurements": "This method missed its check: for six elements, differences between mean shifts were 0.32 V off, where 0.25 was allowed and predicting no change gives 0.44. That supports a large change's direction, and not its size. The other quantities are unchecked. No measured shift was compared for Pm.", "limits": "There is no silicon channel, gate metal or fixed charge, and the layer was put at the interface by hand. The potentials have no explicit long-range electrostatics. PET-MAD's energies favour large dipoles more than r²SCAN's do, so it probably exaggerates differences between layers. The slab's free faces can set its gap. The melt's height is fixed by an assumed volume for each oxide, which the added thickness mostly repeats.", "note": "This is one small glass. Its step scatters from glass to glass by 0.6 to 1.2 V, depending on the layer, so only the mean of many is a prediction. A state's shares are as our DFT code divides it among the atoms, and another division would give other shares.", "caution": "Some of these results are doubtful; see the notes after them.", "zero_of_the_shifts": "The blank only adds HfO₂ to HfO₂, which should shift nothing, yet its vacuum step lies 0.26 ± 0.05 V from that of the stack with no layer, for an unknown cause. So the zero of these shifts is unsure by about that much, and those from the blank were mostly more negative than the measured ones.", "threshold_shift_of_all_cells_V": {"mean": -0.532, "standard_error": 0.08, "cells": 127, "mean_from_the_stack_with_no_layer": -0.267}, "r2SCAN": {"vacuum_step_hafnia_less_silica_eV": 0.038, "slab_gap_eV": 4.171, "highest_filled_state_shares": {"O": 0.95, "Si": 0.0, "Hf": 0.05, "Pm": 0.0}, "lowest_empty_state_shares": {"O": 0.69, "Si": 0.26, "Hf": 0.01, "Pm": 0.04}, "threshold_shift_V": -0.835, "largest_force_left_eV_per_angstrom": 0.252, "dopants": {"Pm": {"effective_coordination_number": 5.22, "oxygen_bond_angstrom": 2.337, "share_of_its_oxygens_on_Si": 0.39, "share_of_its_oxygens_on_Hf": 0.68}}, "Si_O_Si_bridges": 43, "oxygens_on_one_Si": 10, "O_O_bonds": 0}, "structure_from_the_learned_potentials": {"cell_angstrom": [10.5, 10.5, 29.0], "elements": "O Si O O Si O O O Si O O O Si Si O O Si O O Si Si Si O O O O O O O Si Si O O Si O Si Si O Si O O O O O O O Si O O Si O Si O Si O Si O O O Si O O O Si O O Si Si O O O O O O Hf O O Hf O Hf O Hf O O Hf O O O O O O Hf O O Hf Hf O O Hf O Hf O O O O O O Hf Hf Hf O Hf O Hf Hf O Hf O O O O Hf O O O Hf Hf O O Hf O O O Hf O O Hf O O O Hf O O O O O O O O Pm O Pm Pm O O O O Pm Pm Pm O Pm O Pm", "tags": "11101001111001111000000001101101110011010000100011111010011010010000101122212222121121212211212111112211211111222112112211221221122212111222122111111111111111111111", "positions_angstrom": [[5.695, 9.471, 15.488], [0.283, 5.028, 14.4], [5.968, 6.17, 8.934], [5.727, 4.44, 7.159], [3.047, 8.069, 10.941], [9.86, 3.636, 5.76], [4.069, 10.345, 7.498], [9.1, 9.514, 10.468], [0.844, 2.089, 11.538], [6.847, 3.855, 9.52], [2.912, 7.08, 12.186], [3.89, 1.062, 5.156], [5.192, 7.603, 5.944], [6.14, 0.953, 10.793], [0.474, 5.738, 10.14], [3.139, 5.812, 9.024], [1.604, 6.417, 9.162], [2.062, 2.992, 5.508], [9.553, 6.292, 5.918], [6.739, 4.906, 8.317], [4.602, 10.347, 5.953], [10.162, 10.208, 6.386], [0.714, 2.523, 7.696], [4.682, 3.587, 5.072], [3.867, 2.398, 7.414], [4.011, 7.336, 15.7], [2.283, 1.547, 12.073], [0.279, 1.008, 5.588], [8.931, 2.311, 9.072], [8.47, 8.608, 9.204], [3.622, 2.554, 5.795], [7.578, 7.739, 10.308], [4.812, 1.173, 11.75], [5.451, 8.007, 16.106], [6.201, 0.14, 6.121], [4.479, 6.776, 8.787], [7.825, 8.921, 11.437], [0.629, 1.405, 10.082], [4.22, 1.172, 8.44], [3.184, 1.063, 9.662], [7.399, 4.626, 5.184], [4.439, 8.884, 5.246], [8.222, 4.952, 7.631], [5.248, 6.187, 5.149], [5.669, 1.16, 9.236], [1.017, 6.368, 7.625], [5.783, 4.693, 5.567], [9.318, 7.638, 8.253], [8.234, 8.612, 12.939], [10.429, 4.817, 11.35], [3.043, 9.619, 11.487], [3.33, 0.682, 11.228], [10.15, 1.673, 12.482], [8.778, 4.847, 6.084], [6.615, 9.993, 11.267], [7.301, 9.563, 6.623], [8.658, 9.953, 5.844], [1.064, 3.682, 11.406], [1.81, 7.886, 9.848], [10.303, 7.266, 7.009], [7.312, 2.006, 11.178], [10.142, 0.188, 7.94], [4.367, 7.405, 7.314], [8.069, 3.074, 10.207], [7.586, 9.566, 8.226], [0.325, 8.695, 6.355], [10.347, 1.604, 8.707], [0.586, 2.57, 6.08], [8.963, 4.158, 11.032], [6.732, 8.081, 6.221], [9.491, 4.562, 15.28], [4.378, 7.872, 9.996], [8.753, 9.445, 21.914], [5.254, 6.722, 22.113], [1.755, 8.196, 23.499], [6.803, 7.074, 15.922], [3.496, 1.801, 23.923], [0.001, 0.36, 22.393], [5.247, 4.193, 21.916], [0.001, 5.609, 22.4], [8.578, 5.404, 18.147], [5.256, 8.196, 23.504], [5.011, 2.558, 18.65], [2.095, 2.47, 18.871], [7.002, 0.358, 22.4], [3.499, 4.974, 20.155], [7.0, 1.798, 23.928], [7.104, 2.918, 20.032], [0.004, 9.492, 23.866], [1.752, 6.722, 22.111], [8.478, 8.108, 17.95], [8.776, 4.133, 19.731], [1.75, 1.472, 22.107], [10.474, 8.093, 19.712], [8.748, 2.945, 23.504], [1.698, 9.108, 19.709], [3.499, 0.115, 20.221], [1.667, 0.007, 18.18], [6.956, 1.427, 18.672], [5.544, 5.295, 18.195], [1.748, 2.944, 23.5], [7.007, 9.492, 23.876], [1.527, 5.149, 18.087], [3.753, 3.219, 14.927], [3.503, 7.052, 23.923], [5.342, 0.056, 18.34], [0.374, 2.167, 16.59], [5.422, 4.136, 19.821], [0.087, 1.451, 18.554], [1.973, 2.222, 15.314], [0.0, 1.797, 23.924], [3.502, 5.609, 22.398], [8.753, 6.723, 22.112], [3.545, 1.163, 18.433], [1.538, 4.17, 19.812], [8.751, 1.475, 22.111], [8.679, 2.635, 15.936], [1.309, 3.803, 14.191], [3.506, 9.494, 23.874], [0.005, 7.05, 23.927], [10.385, 2.86, 19.946], [8.807, 9.213, 19.768], [5.259, 9.443, 21.918], [5.252, 1.471, 22.114], [7.044, 5.443, 20.258], [8.755, 8.196, 23.501], [7.001, 5.608, 22.401], [10.421, 5.347, 20.301], [5.496, 5.454, 13.354], [3.501, 0.358, 22.397], [6.991, 4.24, 23.878], [1.758, 9.443, 21.913], [3.536, 8.058, 19.827], [5.248, 2.946, 23.502], [7.037, 0.112, 20.265], [0.04, 0.106, 20.235], [5.236, 9.18, 19.8], [8.742, 4.195, 21.92], [7.006, 7.048, 23.928], [1.748, 4.193, 21.917], [7.047, 6.679, 18.464], [10.494, 4.24, 23.874], [3.497, 4.243, 23.874], [8.811, 0.192, 18.302], [3.381, 1.06, 16.411], [10.349, 8.941, 15.621], [6.999, 1.429, 16.619], [8.72, 2.71, 18.035], [1.624, 0.505, 14.461], [10.169, 10.158, 13.421], [6.962, 8.065, 19.97], [10.404, 6.726, 17.373], [2.136, 9.3, 15.958], [5.434, 8.005, 17.804], [1.821, 7.994, 17.832], [8.916, 0.945, 14.909], [10.226, 5.469, 12.856], [3.404, 5.565, 13.872], [8.099, 9.609, 16.157], [3.466, 6.389, 18.057], [7.13, 3.417, 14.9], [7.434, 5.615, 14.056], [1.067, 6.243, 15.109], [5.435, 1.784, 14.927]]}, "structure_after_r2SCAN": {"cell_angstrom": [10.5, 10.5, 29.0], "elements": "O Si O O Si O O O Si O O O Si Si O O Si O O Si Si Si O O O O O O O Si Si O O Si O Si Si O Si O O O O O O O Si O O Si O Si O Si O Si O O O Si O O O Si O O Si Si O O O O O O Hf O O Hf O Hf O Hf O O Hf O O O O O O Hf O O Hf Hf O O Hf O Hf O O O O O O Hf Hf Hf O Hf O Hf Hf O Hf O O O O Hf O O O Hf Hf O O Hf O O O Hf O O Hf O O O Hf O O O O O O O O Pm O Pm Pm O O O O Pm Pm Pm O Pm O Pm", "tags": "11101001111001111000000001101101110011010000100011111010011010010000101122212222121121212211212111112211211111222112112211221221122212111222122111111111111111111111", "positions_angstrom": [[5.775, 9.046, 14.773], [0.366, 4.947, 14.116], [5.96, 6.158, 8.926], [5.727, 4.44, 7.159], [3.065, 8.12, 10.906], [9.86, 3.636, 5.76], [4.069, 10.345, 7.498], [9.043, 9.454, 10.499], [0.894, 2.212, 11.473], [6.801, 3.802, 9.473], [2.877, 7.135, 12.133], [3.89, 1.062, 5.156], [5.192, 7.603, 5.944], [6.171, 0.898, 10.741], [0.379, 5.89, 10.034], [3.128, 5.835, 9.041], [1.609, 6.483, 9.144], [2.062, 2.992, 5.508], [9.553, 6.292, 5.918], [6.739, 4.906, 8.317], [4.602, 10.347, 5.953], [10.162, 10.208, 6.386], [0.714, 2.523, 7.696], [4.682, 3.587, 5.072], [3.867, 2.398, 7.414], [4.037, 6.912, 15.105], [2.403, 1.785, 11.975], [0.279, 1.008, 5.588], [8.929, 2.327, 8.988], [8.451, 8.587, 9.194], [3.622, 2.554, 5.795], [7.526, 7.686, 10.22], [4.866, 1.171, 11.719], [5.48, 7.626, 15.44], [6.201, 0.14, 6.121], [4.479, 6.776, 8.787], [7.716, 8.797, 11.414], [0.54, 1.328, 10.139], [4.22, 1.172, 8.44], [3.174, 1.152, 9.64], [7.399, 4.626, 5.184], [4.439, 8.884, 5.246], [8.222, 4.952, 7.631], [5.248, 6.187, 5.149], [5.674, 1.122, 9.204], [1.017, 6.368, 7.625], [5.783, 4.693, 5.567], [9.318, 7.638, 8.253], [8.154, 8.423, 12.866], [10.384, 4.866, 11.159], [3.069, 9.694, 11.376], [3.36, 0.748, 11.192], [10.419, 1.872, 12.65], [8.778, 4.847, 6.084], [6.561, 9.922, 11.228], [7.301, 9.563, 6.623], [8.658, 9.953, 5.844], [1.016, 3.736, 11.003], [1.833, 7.963, 9.787], [10.303, 7.266, 7.009], [7.383, 1.911, 11.088], [10.142, 0.188, 7.94], [4.367, 7.405, 7.314], [8.046, 3.046, 10.132], [7.586, 9.566, 8.226], [0.325, 8.695, 6.355], [10.347, 1.604, 8.707], [0.586, 2.57, 6.08], [8.905, 4.172, 10.93], [6.732, 8.081, 6.221], [9.569, 4.269, 14.814], [4.396, 7.899, 9.964], [8.832, 9.049, 21.107], [5.332, 6.326, 21.306], [1.833, 7.8, 22.692], [6.818, 6.653, 15.292], [3.574, 1.404, 23.116], [0.079, -0.036, 21.586], [5.325, 3.797, 21.109], [0.079, 5.213, 21.592], [8.607, 4.973, 17.399], [5.334, 7.8, 22.696], [5.056, 2.157, 17.864], [2.163, 2.032, 18.074], [7.08, -0.038, 21.593], [3.586, 4.6, 19.383], [7.078, 1.402, 23.121], [7.16, 2.519, 19.237], [0.082, 9.095, 23.059], [1.83, 6.326, 21.304], [8.582, 7.687, 17.171], [8.836, 3.689, 18.944], [1.829, 1.076, 21.3], [10.543, 7.725, 19.012], [8.826, 2.549, 22.697], [1.794, 8.773, 18.924], [3.539, -0.283, 19.396], [1.736, -0.393, 17.294], [7.011, 1.028, 17.89], [5.564, 4.932, 17.405], [1.826, 2.548, 22.693], [7.085, 9.096, 23.069], [1.736, 4.724, 17.338], [3.834, 2.924, 14.168], [3.582, 6.656, 23.116], [5.411, -0.334, 17.55], [0.445, 1.764, 15.726], [5.479, 3.744, 19.004], [0.172, 1.053, 17.728], [2.042, 1.855, 14.424], [0.079, 1.401, 23.117], [3.58, 5.213, 21.591], [8.831, 6.326, 21.305], [3.607, 0.75, 17.563], [1.652, 3.718, 19.017], [8.829, 1.079, 21.303], [8.78, 2.25, 15.18], [1.51, 3.867, 13.776], [3.584, 9.098, 23.067], [0.083, 6.654, 23.12], [10.471, 2.458, 19.147], [8.856, 8.832, 18.954], [5.337, 9.047, 21.111], [5.33, 1.075, 21.307], [7.098, 5.04, 19.465], [8.833, 7.8, 22.693], [7.079, 5.211, 21.594], [10.514, 4.966, 19.417], [5.58, 5.235, 12.71], [3.579, -0.038, 21.59], [7.07, 3.844, 23.07], [1.836, 9.047, 21.106], [3.618, 7.663, 19.134], [5.326, 2.55, 22.695], [7.121, -0.293, 19.468], [0.134, -0.264, 19.411], [5.312, 8.791, 19.014], [8.821, 3.799, 21.112], [7.084, 6.652, 23.121], [1.827, 3.797, 21.11], [7.111, 6.276, 17.679], [10.572, 3.844, 23.066], [3.575, 3.847, 23.067], [8.88, -0.218, 17.474], [3.487, 0.782, 15.554], [10.306, 8.774, 14.732], [7.062, 1.064, 15.881], [8.823, 2.297, 17.264], [1.742, -0.004, 13.735], [10.218, 10.02, 12.866], [7.045, 7.672, 19.191], [10.522, 6.242, 17.144], [1.956, 8.675, 15.162], [5.455, 7.634, 17.12], [1.888, 7.618, 17.184], [8.757, 0.543, 14.139], [10.227, 5.499, 12.634], [3.576, 5.246, 13.443], [8.131, 9.184, 15.371], [3.545, 6.088, 17.459], [7.201, 3.095, 14.209], [7.503, 5.235, 13.578], [1.023, 6.196, 14.882], [5.481, 1.451, 14.338]]}, "notes_on_the_results": {"known_limit": "Where our DFT code holds a lanthanide's 4f shell in the core, it uses pslibrary's PAW files with an added f projector. That projector was set by agreement with VASP, so a repeat in VASP isn't wholly independent. "}, "run_times": ["melt and quench of 2 cells with the learned potential PET-MAD, 64 runs (164 atoms): 2,072 to 5,028 s each on 4 vCPUs (AMD EPYC, Intel Xeon).", "r²SCAN relaxation in our DFT code, 128 runs (164 atoms): 156 to 1,005 s each on 16 vCPUs (AMD EPYC, Intel Xeon).", "HSE06 single point in our DFT code, 4 runs (164 atoms): 430 to 716 s each on 16 vCPUs (AMD EPYC, Intel Xeon)."]}